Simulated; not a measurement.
{"formula": "Rb2AgBrCl6", "space_group": "I4/mmm", "property": "effective masses", "method": {"name": "r²SCAN+rVV10 without spin–orbit coupling or phonons, as the bare bands' conductivity masses, averaged over each edge's carriers at 300 K", "program": "The DFT code and BoltzTraP2 26.3.1", "known_error": "In our tests against HSE06 with spin–orbit coupling, r²SCAN's mean masses were 8% off for the electrons of 12 semiconductors and 13% off for the holes of nine, which were mostly too light."}, "notes": ["A carrier's mass is the harmonic mean over directions.", "The distance to the next band is the least at one k-point, among the states within 0.1 eV of the edge.", "Coordinates of k are in the reciprocal axes of the conventional cell.", "The remaining notes are on the crystal's structure and ground state.", "r²SCAN+rVV10 puts Cu's and Ag's filled d levels too high, so such a compound's gap is typically 1 to 2 eV too narrow, and can close."], "structure": {"cell": {"a": 7.175, "c": 11.239}, "sites": [["Rb", "4d", 0, 0.5, 0.25], ["Ag", "2a", 0, 0, 0], ["Br", "2b", 0, 0, 0.5], ["Cl", "4e", 0, 0, 0.2137], ["Cl", "8h", 0.2572, 0.2572, 0]], "relaxed_in": "r²SCAN+rVV10", "starting_structure": "a calculated one from the Alexandria database"}, "values": {"electron_mass_mₑ": 0.29, "electron_masses_by_direction_mₑ": {"in the ab plane": 0.2, "along c": 6.5}, "electron_density_of_states_mass_mₑ": 1.9, "effective_density_of_conduction_states_at_300_K_per_cm3": 6.8e+19, "conduction_bottom_at": "Γ", "distance_to_the_next_conduction_band_eV": 0.0, "hole_mass_mₑ": 0.16, "hole_masses_by_direction_mₑ": {"in the ab plane": 0.12, "along c": 0.62}, "hole_density_of_states_mass_mₑ": 0.29, "effective_density_of_valence_states_at_300_K_per_cm3": 3.9e+18, "valence_top_at": "near k = (0, 0, 0.54)", "distance_to_the_next_valence_band_eV": 1.21}, "ground_state": {"method": "r²SCAN+rVV10", "program": "dft", "energy_above_hull_meV_per_atom": 74, "magnetic_order": "none"}, "notes_on_the_results": {"notes": ["Two bands meet at the conduction bottom, to within 5 meV."]}, "run_times": {"this_property": ["r²SCAN+rVV10 single point with band energies, 2 runs (10 atoms, 75 k-points): 10 s (bands at 2 k-points) and 16 s (bands at 27 k-points) on 4 vCPUs (Intel Xeon).", "r²SCAN+rVV10 single point with band energies, 5 runs (10 atoms, 75 k-points): from 11 s (bands at 253 k-points) to 20 s (bands at 320 k-points) on 16 vCPUs (Intel Xeon), summing to 74 s.", "BoltzTraP2, band interpolation and Boltzmann transport (10 atoms, 3 bands, 651 irreducible k-points): 16 s on 4 vCPUs (AMD EPYC).", "Together these used 23 vCPU-minutes."]}}